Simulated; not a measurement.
{"formula": "Zr3O3N2", "space_group": "Cmcm", "property": "band gap's change with temperature", "method": {"name": "the non-adiabatic theory of Allen, Heine and Cardona, with r²SCAN's electrons and harmonic phonons from displaced atoms in a supercell, and a learned potential's thermal expansion", "program": "VASP 6.6.1, with our DFT code for the Born charges, the electronic permittivity and the expansion's effect on the gap; UPET 0.3.1 for the learned potentials; phonopy 4.13.0 to test the phonons; and our own scripts for the force constants, the longest polar waves, Fröhlich's estimate and the expansion", "known_error": "In our tests on tetrahedral group IV, III–V and II–VI semiconductors, 12 slopes near 300 K were typically 12% off measurement, mostly too gentle, and 15 zero-point shifts 40% off (most against the values in Miglio et al., arXiv:2011.12765), mostly too large in size, but other crystals may err far more: in LiH the method missed nearly all of the gap's measured fall from 0 to 300 K."}, "notes": ["Each shift, and each change of the cell, is from the static crystal, whose atoms are at rest. A band edge's shift is positive upward in energy. The edges' wave vectors are the ground state's, and a real or warm crystal may order its valleys otherwise. Excitons, spin–orbit coupling and the phonons' anharmonicity are left out.", "The thermal expansion is by the quasi-harmonic approximation to first order, in the learned potential PET-OMAD, on a structure that the potential relaxed and DFT didn't. Its strains are put on the cell that is given, and DFT gives their effect on the gap.", "Such potentials' expansions are typically 10 to 20% off measurement, and sometimes far more, and they often err on which axis expands more.", "The phonons were calculated in one supercell, of 80 atoms and with one wave vector for its electrons, and interpolated to a mesh of 20×20×8, with a correction for longer polar waves.", "A broadening of the levels by 20 meV leaves the polar phonons' part of the slope unsure by about 20%, and usually too steep.", "Fröhlich's binding, αħω, is what the field of the polar phonons alone would give a carrier at its band edge, and is only for comparison. Its mass is the square of the mean of √m over directions and over the edge's bands, a polar phonon's energy from the edge.", "A band edge's k is in the reciprocal vectors of the cell that is given.", "The gap at 300 K is the ground state's gap plus the shift, so it has that gap's error.", "The remaining notes are on the crystal's structure and ground state.", "The gap in r²SCAN is typically 20 to 30% too narrow, by our tests."], "caution": "Some of these results are doubtful; see the notes after them.", "structure": {"cell": {"a": 4.048, "b": 10.643, "c": 10.646}, "sites": [["Zr", "4c", 0, 0.1909, 0.25], ["Zr", "8f", 0, 0.1434, 0.5577], ["O", "4c", 0, 0.753, 0.25], ["O", "8f", 0, 0.0436, 0.1156], ["N", "8f", 0, 0.2987, 0.0789]], "relaxed_in": "r²SCAN", "starting_structure": "a calculated one from the Materials Project"}, "values": {"slope_at_300_K_meV_per_K": -0.33, "zero_point_shift_meV": -383, "shift_at_300_K_meV": -427, "change_from_0_to_300_K_meV": -44, "band_gap_at_300_K_in_r²SCAN_eV": 2.83, "by_vibrations_at_a_fixed_lattice": {"slope_at_300_K_meV_per_K": -0.31, "zero_point_shift_meV": -374, "shift_at_300_K_meV": -415}, "by_thermal_expansion": {"slope_at_300_K_meV_per_K": -0.02, "zero_point_shift_meV": -9, "shift_at_300_K_meV": -11}, "valence_edge_at_a_fixed_lattice": {"at": "a point near k = (0.23, 1, 0.06)", "slope_at_300_K_meV_per_K": 0.2, "zero_point_shift_meV": 200, "shift_at_300_K_meV": 228}, "conduction_edge_at_a_fixed_lattice": {"at": "the zone-boundary point k = (0, 1, 0)", "slope_at_300_K_meV_per_K": -0.11, "zero_point_shift_meV": -174, "shift_at_300_K_meV": -188}, "frohlich_coupling": {"hole": 1.9, "electron": 1.9}, "frohlich_binding_meV": {"hole": 159, "electron": 166}, "frohlich_mass_m_e": {"hole": 1.2, "electron": 1.3}, "mean_electronic_permittivity": 5.4, "mean_static_permittivity": 18.6, "mean_polar_phonon_meV": 87, "mean_phonon_meV": 47, "rms_displacement_along_one_axis_pm": {"N": {"0 K": 5.0, "300 K": 6.5}, "O": {"0 K": 5.8, "300 K": 8.4}, "Zr": {"0 K": 3.2, "300 K": 5.7}}, "volume_change_in_a_learned_potential_percent": {"0 K": 0.61, "300 K": 0.81}, "axes_change_at_300_K_in_a_learned_potential_percent": {"a": 0.21, "b": 0.26, "c": 0.33}}, "ground_state": {"method": "r²SCAN", "program": "our DFT code", "energy_above_hull_meV_per_atom": 7, "band_gap_eV": 3.26, "magnetic_order": "none"}, "notes_on_the_results": {"notes": ["A second learned potential, PET-MAD, gives its own expansion, likewise of a structure that it relaxed, which moves the gap by −11 meV at 0 K and −17 meV at 300 K, with a slope of −0.034 meV/K.", "Halving that mesh moves the shifts at 0 and 300 K by 1 and 1 meV, and the slope by 0.01 meV/K.", "Another valley lies close to the valence edge, and may shift differently.", "In VASP's runs for the vibrations, the gap between the wave vectors of the ground state's edges is 3.25 eV before any shift."]}, "run_times": {"this_property": ["Our DFT code, r²SCAN single point, 8 runs (16 atoms): from 8 s (48 k-points) to 15 s (180 k-points) on 4 vCPUs (AMD EPYC), summing to 1.7 min.", "Our DFT code, r²SCAN DFPT permittivity and Born charges with their ground state (16 atoms, 48 k-points, further k-points of its own for the field's response): 24 s on 16 vCPUs (AMD EPYC).", "The learned potential PET-OMAD, relaxation, and quasi-harmonic phonons in supercells (16-atom unit cell): 3.5 min on 4 vCPUs (AMD EPYC).", "Our DFT code, r²SCAN single point with band energies, 7 runs (16 atoms, 48 k-points, bands at 32 k-points): 10 to 12 s each on 4 vCPUs (AMD EPYC), summing to 75 s.", "The learned potential PET-MAD, relaxation, and quasi-harmonic phonons in supercells (16-atom unit cell): 5.0 min on 4 vCPUs (AMD EPYC).", "Our DFT code, r²SCAN single point with band energies, 6 runs (16 atoms, 48 k-points): from 10 s (bands at 1 k-point) to 13 s (bands at 7 k-points) on 4 vCPUs (AMD EPYC), summing to 68 s."]}}